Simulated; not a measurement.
{"formula": "BaTi2As2O", "space_group": "P4/mmm", "property": "altermagnetism and spin splitting", "method": {"name": "r²SCAN", "program": "dft", "known_error": "Its classing of a given order agreed with a second analysis for all 137 antiferromagnets in our tests, so it is as sure as the calculated order and structure."}, "notes": ["These values belong to the calculated collinear order, which may well not be the real one, and another order would have others.", "In the calculated order, spins are opposed in half of the Ti–Ti pairs at 2.86 Å and in half at 4.04 Å. The real crystal's pattern can be another."], "caution": "The crystal's structure or ground state is in some doubt; see the notes after the results.", "structure": {"cell": {"a": 4.044, "c": 7.401}, "sites": [["Ba", "1a", 0, 0, 0], ["Ti", "2e", 0, 0.5, 0.5], ["As", "2h", 0.5, 0.5, 0.2594], ["O", "1b", 0, 0, 0.5]], "relaxed_in": "r²SCAN", "starting_structure": "a calculated one from the Materials Project"}, "values": {"is_altermagnet": false, "largest_spin_moment_within_a_sphere_μB": 0.43}, "ground_state": {"method": "r²SCAN", "program": "dft", "energy_above_hull_meV_per_atom": 0, "magnetic_order": "antiferromagnetic"}, "notes_on_the_results": {"notes": ["It isn't an altermagnet, since a translation takes one spin's atoms to the other's, which makes the two spins' bands the same at every k-point. None of the orders that were searched is one.", "The remaining notes are on the crystal's structure and ground state.", "DFT often gives a metal weak moments that the real one lacks, so this one's may not be real.", "In its magnetic order, a distortion shifts atoms by up to 0.02 Å, which is averaged out in the structure that is given."]}}